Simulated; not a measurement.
{"title": "Diffusion of Re through MoP, by Mo vacancies", "series": ["Guests in MoP, on the Mo site", "Re in conducting borides, oxides and phosphides, on a metal's site"], "method": "Plane-wave PAW DFT in our DFT code, in a neutral periodic cell of the ideal crystal, of fixed size, at 0 K, with no zero-point energy or spin–orbit coupling. The learned potential PET-OMat-S 1.0 proposed starting structures, and gives none of the values. r²SCAN relaxed them with quicker settings: a 2×2×2 k-mesh, a smearing of 0.2 eV, coarser grids, larger cores for a host's late metals, and plane waves that fade out around 390 eV. r²SCAN's energies are single points at those structures, on a 5×5×5 mesh (interpolated from a coarser one) with that cutoff at 450 eV and a search for lower electronic and magnetic states, and are extrapolated from a smearing of 0.1 eV to none. PBEsol, RPBE and optB86b-vdW gave single points on the coarse mesh, with spin only where r²SCAN has moments and with those structures stretched to each one's own lattice, and take r²SCAN's correction for the mesh.", "search": "The potential found 11 forms and tried 90 paths between them. r²SCAN then made 13 relaxations, screened the saddles that could matter by single points, and made 7 climbing-image elastic bands, from bent starts. No saddle's vibrations were calculated. The search allows one vacancy, within 5.8 Å of the guest, and at most one host atom on a wrong site, so it leaves out clusters of vacancies. This is diffusion through the perfect lattice, while in a real film grain boundaries are often much faster.", "definitions": "The migration barrier is the highest saddle of the lowest path found on which the guest can travel without end, over the defect's lowest form. The pair has to travel as a whole, so the vacancy must also get round the guest, or leave it and come back. A binding energy is positive where the two attract. The activation energies are the highest saddle over the lone guest on its site, with and without the cost of making the vacancy, and hold at low temperature while few guests are paired. But where a vacancy costs less than the binding energy, most guests on these sites are paired in equilibrium, so the one with equilibrium vacancies counts from the pair, and equals the migration barrier. Clusters aren't allowed for. A guest that prefers another sort of site has to pay that difference too. A removed host atom goes to a reservoir at either of two limits. Each is where the host meets that pure element (body-centred cubic Mo; black P) or, if that comes first, where the other element's vacancies cost nothing. Each method has its own limits, which are named as in r²SCAN. These are outer bounds, which ignore antisites, the host's other compounds and any that the guest would form. A relaxation volume is by how much the defect would swell the crystal at a fixed shape (which the bulk modulus also assumes), and directions are on the conventional cell's three axes.", "known_errors": "Against measurements, the main method's activation energies with equilibrium vacancies, taken at a pure element's chemical potential or midway between the two and not at these records' narrower limits, were 51% off on average (2.25 eV, and at worst 101% too high, for Mo in MoSi₂) for 10 cases in TiC, ZrC, NbC, NiAl, MoSi₂, TiSi₂, CoSi₂ and TiN, and 9 were too high. That misses our mark for the values. The other functionals erred alike. The cell's size and the search's limits explain a part. The rest, which wasn't tested, is probably that real samples are off stoichiometry, and diffuse by clusters of defects or along boundaries. So diffusion in a real film may be many decades faster. The barrier wasn't checked apart from the other terms. In tests, a final mesh 1.6 times as dense moved 9 barriers by 0.01 eV on average (0.4% of their size, and 0.03 eV at most), and 21 vacancies' formation energies by 0.03 eV on average (1.4% of their size, and 0.13 eV at most). Cells of twice the size moved 14 barriers by 0.09 eV on average (3.0% of their size, and 0.39 eV at most), and 12 vacancies' formation energies by 0.07 eV on average (2.3% of their size, and 0.29 eV at most). VASP in our DFT code's place moved 7 barriers by 0.01 eV on average (0.3% of their size, and 0.02 eV at most), and 4 vacancies' formation energies by 0.01 eV on average (0.3% of their size, and 0.02 eV at most). The search can miss a lower path or form. Of 53 routes that a test searched again, twice as hard and with other potentials, 4 ended with a saddle or a resting form over 0.1 eV lower, and 2 with one that much higher, by up to 23% of the barrier. Binding energies are less sure in proportion. The denser mesh moved 7 of them by 0.03 eV on average (9% of their size, and 0.06 eV at most), and the larger cells moved 10 by 0.04 eV (10%, and 0.14 eV at most).", "host": {"name": "MoP", "structure": "WC type", "space_group": "P-6m2 (187)", "r²SCAN lattice constants, Å": [3.236, 3.236, 3.181], "r²SCAN bulk modulus, GPa": 233, "supercell": "128 sites, at least 12.73 Å from their images", "formation energy, eV per atom": {"r²SCAN": -0.71, "PBEsol": -0.76, "RPBE": -0.63, "optB86b-vdW": -0.69}, "r²SCAN mean Bader charges, e": {"Mo": 0.81, "P": -0.81}, "r²SCAN chemical potentials, in eV from the pure elements'": {"Mo-rich": {"Mo": 0.0, "P": -1.41}, "P-rich": {"Mo": -1.41, "P": 0.0}}}, "values": {"migration barrier, eV": {"r²SCAN": 4.08, "PBEsol": 4.11, "RPBE": 3.82, "optB86b-vdW": 3.94}, "vacancy's formation energy, eV": {"against pure Mo": {"r²SCAN": 2.31, "PBEsol": 2.41, "RPBE": 2.08, "optB86b-vdW": 2.24}, "Mo-rich": {"r²SCAN": 2.31, "PBEsol": 2.41, "RPBE": 2.08, "optB86b-vdW": 2.24}, "P-rich": {"r²SCAN": 0.9, "PBEsol": 0.88, "RPBE": 0.82, "optB86b-vdW": 0.87}}, "activation energy with equilibrium vacancies, eV": {"Mo-rich": {"r²SCAN": 6.27, "PBEsol": 6.4, "RPBE": 5.78, "optB86b-vdW": 6.07}, "P-rich": {"r²SCAN": 4.86, "PBEsol": 4.88, "RPBE": 4.53, "optB86b-vdW": 4.69}}, "binding energy of the lowest pair, eV": {"r²SCAN": 0.12, "PBEsol": 0.11, "RPBE": 0.11, "optB86b-vdW": 0.11}, "activation energy at a fixed concentration of vacancies, eV": {"r²SCAN": 3.96, "PBEsol": 3.99, "RPBE": 3.71, "optB86b-vdW": 3.83}, "r²SCAN binding energy of a pair 5.6 Å apart, partly with the quicker settings, eV": 0.04, "the path's highest hop that moves the guest": {"in which": "the guest moves 1.67 Å", "its top over the lowest pair, eV": {"r²SCAN": 4.08, "PBEsol": 4.09, "RPBE": 3.82, "optB86b-vdW": 3.93}}, "directions": "That barrier is for travel within the (0 0 1) plane or any equivalent. A vacancy that goes further than 5.8 Å from the guest wasn't tried, and might open more directions at that barrier.", "migration barrier in all three dimensions (an upper bound), eV": {"r²SCAN": 5.53, "PBEsol": 5.85, "RPBE": 5.26, "optB86b-vdW": 5.6}, "agreement": "r²SCAN, PBEsol, RPBE and optB86b-vdW put the migration barrier from 3.82 to 4.11 eV, a spread of 7% of r²SCAN's value."}, "rates": {"about": "Each is log₁₀ of a rate in s⁻¹, as ν exp(−E/kT) with that functional's energy. ν is 6.1 THz, the frequency in a sine-shaped well of the limiting hop's r²SCAN height, length and mass. That leaves out the entropy and the number of equivalent hops, which can add two or more decades, and an error of 0.1 eV is 0.75 decades at 400 °C.", "one pair's passages over the highest saddle": {"100 °C": {"r²SCAN": -42.3, "PBEsol": -42.7, "RPBE": -38.8, "optB86b-vdW": -40.4}, "400 °C": {"r²SCAN": -17.8, "PBEsol": -18.0, "RPBE": -15.8, "optB86b-vdW": -16.7}, "800 °C": {"r²SCAN": -6.4, "PBEsol": -6.5, "RPBE": -5.1, "optB86b-vdW": -5.7}}}, "the lowest form, in r²SCAN": {"form": "The guest is on a site of Mo, 0.0 Å from its centre. Empty site: Mo (3.2 Å from the guest).", "guest's nearest atoms' distances, Å": {"P": [2.43, 2.43, 2.45, 2.45, 2.45, 2.45]}, "guest's Bader charge, e": 0.39, "guest's Bader volume, Å³": 15.9, "guest's moment, μB": 0.0, "relaxation volume, Å³": -4.4, "atoms around the guest (x y z from it, Å)": "P 0.01 1.86 -1.57; P 0.01 1.86 1.57; P -1.62 -0.94 -1.58; P -1.62 -0.94 1.58; P 1.66 -0.90 -1.57; P 1.66 -0.90 1.57; Mo 0.00 -0.01 -3.16; Mo 0.00 -0.01 3.16; Mo 1.61 -2.79 0.00; Mo -1.61 2.79 0.00; Mo -1.62 -2.80 0.00; Mo 1.62 2.80 0.00; Mo -3.25 0.00 0.00"}, "the highest saddle, in r²SCAN": {"on a hop in which": "the guest moves 1.67 Å", "guest's nearest atoms' distances, Å": {"P": [2.21, 2.28, 2.43, 2.62, 2.74], "Mo": [2.65]}, "guest's Bader charge, e": 0.45, "guest's Bader volume, Å³": 16.9, "guest's moment, μB": 0.89, "relaxation volume, Å³": 2.5, "atoms around the guest (x y z from it, Å)": "P -0.49 -1.41 1.62; P -0.39 -1.28 -1.85; P 1.29 1.55 1.36; P 1.25 1.55 -1.71; Mo -0.35 2.62 -0.17; P -1.92 1.44 1.33; P -1.95 1.51 -1.73; Mo -0.37 -3.17 -0.15; Mo 1.23 -0.31 2.99; P 2.83 -1.22 1.42"}, "path": {"about": "Energies here are r²SCAN's with the quicker settings, over form A, which is the lowest with the final ones. These hops can be repeated without end, and each round advances the guest by 2.8 Å along [1 -1 0] on average.", "forms": {"A": {"energy, eV": 0.0, "form": "The guest is on a site of Mo, 0.0 Å from its centre. Empty site: Mo (3.2 Å from the guest)."}, "B": {"energy, eV": 3.79, "form": "The guest lies off the sites, 1.67 Å from the nearest. Empty sites: Mo (1.7 Å from the guest), Mo (1.7 Å from the guest)."}, "C": {"energy, eV": 0.09, "form": "The guest is on a site of Mo, 0.01 Å from its centre. Empty site: Mo (5.6 Å from the guest)."}}, "hops": [{"from": "A", "to": "B", "in which": "the guest moves 1.67 Å", "top, eV": 4.02}, {"from": "B", "to": "A", "in which": "the guest moves 1.67 Å", "top, eV": 4.02}, {"from": "A", "to": "C", "in which": "an atom of Mo moves 3.25 Å", "top, eV": 3.87}, {"from": "C", "to": "A", "in which": "an atom of Mo moves 3.25 Å", "top, eV": 3.87}, {"from": "A", "to": "A", "in which": "an atom of Mo moves 3.22 Å", "top, eV": 3.87}]}, "run_times": ["r²SCAN relaxation of the perfect supercell, in our DFT code (128 atoms): 72 s on 16 vCPUs (AMD EPYC).", "r²SCAN single points at the full cutoff, on the fine mesh with a search for lower electronic states, and on the coarse mesh, in our DFT code (128 atoms): 1,116 s on 16 vCPUs (Intel Xeon).", "single points in PBEsol, RPBE, optB86b-vdW, in our DFT code, 2 runs (127 to 128 atoms): 131 to 164 s each on 8 vCPUs (AMD EPYC).", "relaxations of a reference crystal or molecule in each functional, in our DFT code, 8 runs (1 to 8 atoms): 5 to 62 s each on 8 vCPUs (AMD EPYC).", "a search for forms and paths with the learned potential PET-OMat-S 1.0, which only proposes structures (127 atoms): 990 s on 8 vCPUs (AMD EPYC).", "a stretch of the search for the lowest path, which is many r²SCAN relaxations and elastic bands, in our DFT code (127 atoms): 676 s on one H100.", "r²SCAN single points at the full cutoff, on the fine mesh with a search for lower electronic states, and on the coarse mesh, in our DFT code, 8 runs (127 to 128 atoms): 28 to 71 s each on one H100.", "single points in PBEsol, RPBE, optB86b-vdW, in our DFT code, 2 runs (127 to 128 atoms): 13 to 143 s each on one H100.", "a search for single sites' forms with the learned potential PET-OMat-S 1.0, which only proposes structures, 2 runs (127 to 128 atoms): 71 to 412 s each on 4 vCPUs (AMD EPYC).", "r²SCAN relaxations of one site, in our DFT code, 2 runs (127 to 128 atoms): 73 to 250 s each on 8 vCPUs (AMD EPYC, AMD EPYC 9755).", "r²SCAN single points at the full cutoff, on the fine mesh with a search for lower electronic states, and on the coarse mesh, in our DFT code (127 atoms): 407 s on 32 vCPUs (AMD EPYC)."]}